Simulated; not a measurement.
{"formula": "Mg3Pd2Zn3", "space_group": "Cmcm", "property": "Bader charges", "method": {"name": "r²SCAN, with Bader's analysis of the density", "program": "our DFT code", "known_error": "In our tests on over 100 crystals, our DFT code's and VASP's mean charges of an element differed by 0.01 e in the median, and by about 0.3 e at most, in perchlorates, where our DFT code's match a calculation with all the electrons."}, "notes": ["Sites are numbered by element in the order of the structure's list, and are given only where an element's atoms differ by 0.05 e or more.", "A Bader charge is not an oxidation state: in a salt it's usually smaller, and in an alloy it also counts how the atoms share the space.", "Our own script averages the atoms' charges, and gives any maximum of the density on a bond between two like atoms of a non-metal or metalloid to those atoms.", "Electrons between the atoms, as in an electride, count as an atom's unless the density has a maximum there."], "values": {"mean_charges_e": {"Mg": 1.54, "Pd": -1.56, "Zn": -0.5}, "charges_of_unlike_sites_e": {"Zn1": -0.97, "Zn2": -0.26}, "mean_basin_volumes_Å3": {"Mg": 6.4, "Pd": 26.0, "Zn": 20.0}}, "structure": {"cell": {"a": 3.031, "b": 10.208, "c": 16.958}, "sites": [["Mg", "4c", 0, 0.1473, 0.25], ["Mg", "8f", 0, 0.4673, 0.117], ["Pd", "8f", 0, 0.2592, 0.6239], ["Zn", "4c", 0, 0.8789, 0.25], ["Zn", "8f", 0, 0.1374, 0.0145]], "relaxed_in": "r²SCAN", "starting_structure": "a calculated one from the Alexandria database"}, "ground_state": {"method": "r²SCAN", "program": "our DFT code", "energy_above_hull_meV_per_atom": 106, "magnetic_order": "none"}, "run_times": {"this_property": ["Our DFT code, r²SCAN single point with Bader charges (16 atoms, 384 k-points): 25 s on 16 vCPUs (Intel Xeon)."]}}